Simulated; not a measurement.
{"formula": "Cu2TiTe3", "space_group": "C2/m", "property": "point defect", "of": {"defect": "interstitial H"}, "method": {"name": "HSE06 supercell at one k-point, with the atoms held where r²SCAN left them after a search in PBEsol, and corrected for its size", "program": "VASP 6.6.1, with our DFT code for the band gap and the permittivities, our DFT code for the step to the valence-band top, and pydefect 0.10.1 for the correction", "known_error": "Hydrogen's levels were 0.09 eV from measured ones on average in eight semiconductors; those tests had no host whose gap r²SCAN closes. Any check of this hybrid's levels against measurement, here or in the notes, used r²SCAN's step from the supercell's highest filled level to the valence-band top. None was repeated with the hybrid's own step, which is used here. That step is calculated in our DFT code, and is taken to be the same in VASP."}, "notes": ["Charges from +1 to −1 were calculated, in a supercell of 48 atoms whose images lie 10.8 Å apart. There, at one mean-value k-point, away from Γ, VASP relaxed 13 defect structures with PBEsol, and then, with r²SCAN, the best at each charge that the defect held. A relaxation stops, often at its first step in the second functional, once it is predicted to gain under 4 meV more in the first or 8 meV in the second, and that gain is counted. One that runs out of steps may have up to 50 meV left. The size correction (after Kumagai and Oba) uses a static permittivity of 14 to 35 by axis, from our DFT code's perturbation theory with r²SCAN. That functional gives this crystal next to no gap, so the permittivity is a rough one, from a coarse k-mesh that avoids the points of high symmetry.", "The remaining notes are on the crystal's structure and ground state.", "r²SCAN puts Cu's and Ag's filled d levels too high, so such a compound's gap is typically 0.6 to 1.1 eV too narrow, and can close."], "caution": "Some of these results are doubtful; see the notes after them.", "structure": {"cell": {"a": 19.987, "b": 4.003, "c": 7.179, "beta": 97.69}, "sites": [["Cu", "4i", 0.0456, 0, 0.1521], ["Cu", "4i", 0.2852, 0, 0.575], ["Ti", "4i", 0.3537, 0, 0.9393], ["Te", "4i", 0.0859, 0, 0.8317], ["Te", "4i", 0.2481, 0, 0.2117], ["Te", "4i", 0.4158, 0, 0.6369]], "relaxed_in": "r²SCAN", "starting_structure": "a measured one from the Crystallography Open Database"}, "values": {"host_band_gap_eV": 0.4, "stable_charges": [1, 0, -1], "transition_levels": [{"charges": "+1/0", "above_valence_band_eV": 0.01, "below_conduction_band_eV": 0.39}, {"charges": "0/-1", "above_valence_band_eV": 0.01, "below_conduction_band_eV": 0.38, "kind": "shallow acceptor"}]}, "ground_state": {"method": "r²SCAN", "program": "our DFT code", "energy_above_hull_meV_per_atom": 0, "magnetic_order": "none"}, "notes_on_the_results": {"notes": ["VASP then ran HSE06 on three of the defect's structures and on the perfect cell, with the atoms held. Those are the states that were stable in r²SCAN or might become so, and the hybrid hasn't tested any other charge. The valence-band top is the perfect cell's highest level, moved by HSE06's own step from its k-point to the true top, and the gap of 0.4 eV is HSE06's by our DFT code. Spin–orbit coupling is left out, and may narrow that gap by up to a few tenths of an eV. The step from the perfect cell's highest filled level to the valence-band top is 0.26 eV, by two HSE06 runs in our DFT code on r²SCAN's structures: the perfect supercell at its one k-point, and the crystal's own cell on a k-mesh. Having only one k-point shifts that level, usually downwards through the exact exchange, and counting the step from it cancels that error.", "As the Fermi level rises through the gap, the defect's charge goes from +1 to 0, then −1. (+1/0) lies 0.01 eV above the valence-band top and 0.39 eV below the conduction-band bottom. (0/−1) is shallow: no deeper state of its hole was found, and a hydrogen-like model with a calculated band mass of 0.43 free-electron masses binds it by roughly 0.013 eV.", "Counting from the valence-band top, the study from r²SCAN's energies, in the same gap, has (+1/−1) at 0.13 eV.", "At a charge of +1, it has 2 Cu at 1.61 Å. At a charge of −1, it has 1 Cu at 1.81 Å and 2 Ti at 1.84 Å.", "Only its likeliest places were calculated, so a lower one may have been missed. With so narrow a gap in r²SCAN the bands are far from parabolic, so the band mass is rough, and so is a shallow level's depth. Only the nearest neighbours are listed, so longer bonds may be left out.", "A shallow level's depth isn't the hybrid's own, since the model takes its mass and permittivity from the study in r²SCAN. The level (+1/0) lies so near the valence-band top that the charge +1 may not be stable.", "The remaining notes are on the crystal's structure and ground state.", "Spin–orbit coupling takes the ground state's density of states at the Fermi level from 0.03 to 0.06 per eV per atom."]}, "run_times": {"this_property": ["Our DFT code, r²SCAN single point (12 atoms, 36 k-points): 7 s on 4 vCPUs (Intel Xeon 6975P-C).", "Our DFT code, HSE06 single point with band energies, 4 runs (12 atoms, 64 k-points): from 3.5 min (bands at 11 k-points) to 7.4 min (bands at 9 k-points) on 16 vCPUs, summing to 22 min.", "Our DFT code, HSE06 single point (12 atoms, 64 k-points): 2.6 min on 16 vCPUs (AMD EPYC).", "Our DFT code, r²SCAN single point with band energies (12 atoms, 80 k-points, bands at 4 k-points): 19 s on 4 vCPUs (AMD EPYC).", "Our DFT code, r²SCAN DFPT permittivity and Born charges with their ground state (12 atoms, 36 k-points): 3.2 min on 16 vCPUs (AMD EPYC).", "Our DFT code, r²SCAN DFPT Γ-point phonons with their ground state (12 atoms, 36 k-points): 15 min on 16 vCPUs (AMD EPYC).", "pydefect, finite-size charge corrections, 15 runs: 2 to 4 s each on 4 vCPUs (AMD EPYC), summing to 37 s.", "Our DFT code, HSE06 single point of the perfect supercell for the step to the valence-band top (48 atoms, 1 k-point): 15 s on 16 vCPUs (Intel Xeon).", "Our DFT code, HSE06 single point with band edges for the step to the valence-band top (12 atoms, 84 k-points): 23 s on 16 vCPUs (Intel Xeon).", "Its runs, timed or not, include those on the perfect crystal, and the semilocal search for the defect's structures."]}}